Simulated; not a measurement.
{"formula": "BeO", "space_group": "P6_3mc", "property": "the electronic and static permittivities, Born charges and optical vibrations at Γ", "method": {"name": "the dielectric response, starting from the crystal as relaxed in PBE0", "program": "our DFT code", "run_in": "PBE0", "as_run": ["Our DFT code calculated the response to a field and the vibrations at Γ by perturbation theory in PBE0, for the relaxed crystal."], "by_quantity": ["birefringence: PBE0, of the electrons alone, at long wavelengths; in size", "refractive index: PBE0, of the electrons alone, at long wavelengths"], "in_general": "Perturbation theory gives the electronic permittivity and, except in most magnets, the Born charges. Where it can't take the ground state's functional, another stands in. Harmonic vibrations give the ions' part. Against measurements, r²SCAN's electronic permittivity was typically 5% off (HSE06's 2%), at worst 31% high or 66% low, and the top frequency 3%. Across 120 crystals, r²SCAN's static permittivity was typically 4% off below 20, and 21% above. Our DFT code gives the electrons' response and force constants. A repeat uses VASP. Our own scripts take slopes where runs give only forces or Berry phases, impose symmetry and sum rules, find the modes, and apply Gonze and Lee's formulas."}, "notes": ["Our DFT code calculated the response to a field and the vibrations at Γ by perturbation theory in PBE0, for the relaxed crystal."], "values": {"electronic_permittivity": 2.93, "static_permittivity": 6.9, "refractive_index": 1.712, "birefringence": 0.016, "lowest_optical_vibration_at_Γ_in_cm⁻¹": 340, "highest_vibration_at_Γ_without_the_longitudinal_shift_in_cm⁻¹": 898, "highest_vibration_at_Γ_with_the_longitudinal_shift_in_cm⁻¹": 1120}, "structure": {"cell": {"a": 2.686, "c": 4.36}, "sites": [["Be", "2b", "1/3", "2/3", 0], ["O", "2b", "1/3", "2/3", 0.3779]], "relaxed_in": "PBE0", "starting_structure": "a measured one from the Crystallography Open Database"}, "notes_on_the_results": {"notes": ["Electronic permittivity ε∞, with the ions held: 2.91 in the plane of a and b and 2.97 along c, with a mean of 2.93. Well below the gap and above the vibrations, the mean gives a refractive index of 1.712, and the birefringence is 0.016, with the higher index for a field along c.", "Born charges in e, as means over directions: Be +1.83, O −1.83. For a shift and a field along c they are +1.87 and −1.87.", "Static permittivity, with the ions free and the cell held: 6.66 in the plane of a and b and 7.45 along c, with a mean of 6.92. Of the 3.99 that the ions add to the mean, 2.50 comes from the vibration at 741 cm⁻¹ (kinetic energy 64% Be and 36% O) and 1.49 from that at 698 cm⁻¹ (64% Be and 36% O). The polar vibrations' mean frequency, weighted by what each adds and taken over inverse squares, is 724 cm⁻¹.", "Optical vibrations at Γ, without the longitudinal shift, in cm⁻¹: 340 (×2), 698*, 700 (×2), 728, 741* (×2), 898. Those marked * are infrared-active. The lowest one's kinetic energy is 67% O and 33% Be, and the highest one's 93% Be. With the field that a long polar wave brings, the highest frequency in any direction is 1120 cm⁻¹, and that vibration's kinetic energy is 64% Be and 36% O."]}, "run_times": {"this_calculation": ["Our DFT code, PBE0 DFPT Γ-point phonons with their ground state (4 atoms, 486 k-points): 26 s on 16 vCPUs (Intel Xeon).", "Our DFT code, PBE0 single point (4 atoms, 144 k-points): 2 s on 16 vCPUs (Intel Xeon).", "Our DFT code, PBE0 DFPT permittivity and Born charges with their ground state (4 atoms, 144 k-points): 8 s on 16 vCPUs (Intel Xeon).", "Together these used 9.6 vCPU-minutes."]}}